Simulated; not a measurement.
{"formula": "K3B6O10Cl", "space_group": "R3m", "property": "relaxed structure and ground state", "method": {"name": "HSEsol", "program": "dft", "in_general": "The crystal is relaxed with density functional theory in a plane-wave PAW code, using HSEsol, a hybrid of PBEsol with a quarter of exact exchange at short range, with spin. DFT starts from a learned potential's guess (PET-MAD or PET-OMat) where that lies near the starting structure, and from the starting structure too where the guess goes far. A few collinear magnetic orders are tried wherever a moment survives, and the relaxation keeps the starting symmetry unless such an order lowers it. All this is at 0 K, for perfectly ordered crystals, without zero-point energy, spin–orbit coupling, a Hubbard U or long-range dispersion forces. Here r²SCAN relaxes each crystal first and searches its magnetic orders. HSEsol then relaxes it again on a coarser k-mesh, and its energy is corrected to the usual mesh by the change that r²SCAN shows between the two. In HSE06, where we tested it, that leaves an error of about 2 meV per atom in an insulator, and up to 20 in a metal. Where both functionals give a crystal no moments and a gap of over 0.15 eV, and r²SCAN shows that the coarser mesh displaces its structure, that is corrected in the same way.", "caveats": ["HSEsol keeps HSE06's screening length, which HSE06's authors chose partly by its agreement with 13 solids' measured band gaps, and this crystal may have been among them."]}, "structure": {"cell": {"a": 10.004, "c": 8.852}, "sites": [["K", "9b", 0.1533, 0.8467, 0], ["B", "9b", 0.1506, 0.8494, 0.5519], ["B", "9b", 0.2461, 0.7539, 0.3336], ["O", "3a", 0, 0, 0.6586], ["O", "9b", 0.2228, 0.7772, 0.49], ["O", "18c", 0.0994, 0.4318, 0.2554], ["Cl", "3a", 0, 0, 0.2056]], "relaxed_in": "HSEsol", "starting_structure": "a measured one from the Crystallography Open Database", "before_relaxation": {"space_group": "R3m", "cell": {"a": 10.062, "c": 8.836}, "sites": [["K", "9b", 0.1538, 0.8462, 0], ["B", "9b", 0.1508, 0.8492, 0.5546], ["B", "9b", 0.2459, 0.7541, 0.336], ["O", "3a", 0, 0, 0.6602], ["O", "9b", 0.2232, 0.7768, 0.4936], ["O", "18c", 0.0991, 0.4316, 0.2577], ["Cl", "3a", 0, 0, 0.2112]]}}, "values": {"volume_Å3_per_atom": 12.79, "density_g_per_cm3": 2.45, "formation_energy_eV_per_atom": -2.539, "band_gap_eV": 6.89, "least_direct_gap_eV": 6.89, "magnetic_order": "none"}, "measured": ["Measured at an unlisted temperature: a = 10.062 Å and c = 8.836 Å (Wu et al., Journal of the American Chemical Society, 2011; COD 4106144). The relaxed volume is 1.0% smaller. In the measured cell, the relaxed fractional coordinates put every atom within 0.03 Å of its measured place."], "notes_on_the_results": {"notes": ["Relaxed K₃B₆O₁₀Cl: space group R3m, 20 atoms in the primitive cell, 12.79 Å³ per atom, 2.45 g/cm³", "Neighbours: K has 6 O (2 at 2.76, 2 at 2.77 and 2 at 2.84 Å) and 2 Cl at 3.22 and 3.32 Å. B1 has 3 O (2 at 1.36 and 1 at 1.37 Å). B2 has 4 O (1 at 1.44, 2 at 1.45 and 1 at 1.51 Å). O1 has 3 B at 1.51 Å. O2 and O3 have 2 B at 1.36 to 1.45 Å (125 to 130° apart) and 2 K at 2.76 to 2.84 Å. Cl has 6 K (3 at 3.22 and 3 at 3.32 Å). The shortest K–B distance is 3.11 Å.", "Formation energy: −2.539 eV per atom, from bcc K (space group Im-3m), α-rhombohedral B (space group R-3m), O₂ molecules and Cl₂ molecules.", "Magnetism: no moments.", "r²SCAN had relaxed the crystal to 12.98 Å³ per atom.", "Band gap (HSEsol): 6.89 eV, direct, at Γ. On this structure r²SCAN's gap is 6.20 eV, and direct."]}, "run_times": {"this_calculation": ["r²SCAN single point, 4 runs (20 atoms): from 4 s (3×3×3 k-mesh) to 14 s (160 k-points) on 4 vCPUs (AMD EPYC), summing to 44 s.", "r²SCAN relaxation (20 atoms, 54 k-points, 5 steps): 5 s on 16 vCPUs (AMD EPYC).", "HSEsol relaxation (20 atoms, 3×3×3 k-mesh, 7 steps): 4.3 min on 16 vCPUs (AMD EPYC).", "r²SCAN single point with band energies (20 atoms, 54 k-points, bands at 44 k-points): 7 s on 16 vCPUs (AMD EPYC).", "r²SCAN single point with band energies (20 atoms, 54 k-points, bands at 3 k-points): 7 s on 4 vCPUs (AMD EPYC).", "HSEsol single point (20 atoms, 3×3×3 k-mesh): 12 s on 16 vCPUs (AMD EPYC).", "Together these used 78 vCPU-minutes."]}}